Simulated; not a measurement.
{"formula": "Cu5Au4Ga", "space_group": "P-1", "property": "electric field gradients and quadrupole couplings", "method": {"name": "r²SCAN", "program": "dft", "known_error": "These runs use's own PAW data, which differ from the ground state's."}, "notes": ["The gradients are for atoms at rest. Vzz is the tensor's principal value of largest size. A coupling is the size of eQVzz/h, for the isotope's tabulated quadrupole moment Q (Stone, IAEA, INDC(NDS)-0833, 2021). A site's number counts its element's sites in the structure's order.", "Spin–orbit coupling is left out, which can move the gradients at and beside Au. In our tests it moved some heavy elements' by next to nothing, and Bi's in Bi₂Se₃ by over half."], "caution": "Some of these results are doubtful; see the notes after them.", "values": {"sites": {"Cu1": {"Vzz_1e21_V_per_m2": 2.57, "asymmetry": 0.59, "isotope": "63Cu", "quadrupole_coupling_size_MHz": 13.7, "highest_NQR_line_MHz": 7.23}, "Cu2": {"Vzz_1e21_V_per_m2": 1.38, "asymmetry": 0.68, "isotope": "63Cu", "quadrupole_coupling_size_MHz": 7.32, "highest_NQR_line_MHz": 3.93}, "Cu3": {"Vzz_1e21_V_per_m2": 0.89, "asymmetry": 0.99, "isotope": "63Cu", "quadrupole_coupling_size_MHz": 4.76, "highest_NQR_line_MHz": 2.74}, "Au1": {"Vzz_1e21_V_per_m2": 5.81, "asymmetry": 0.83, "Vzz_axis": "at 35° to its shortest bond (to Ga)", "isotope": "197Au", "quadrupole_coupling_size_MHz": 76.9, "highest_NQR_line_MHz": 42.6}, "Au2": {"Vzz_1e21_V_per_m2": 4.62, "asymmetry": 0.47, "Vzz_axis": "at 50° to its shortest bond (to Ga)", "isotope": "197Au", "quadrupole_coupling_size_MHz": 61.1, "highest_NQR_line_MHz": 31.6}, "Ga": {"Vzz_1e21_V_per_m2": 3.7, "asymmetry": 0.59, "isotope": "69Ga", "quadrupole_coupling_size_MHz": 15.3, "highest_NQR_line_MHz": 8.08}}}, "structure": {"cell": {"a": 4.625, "b": 5.384, "c": 6.233, "alpha": 76.44, "beta": 74.42, "gamma": 77.12}, "sites": [["Cu", "1a", 0, 0, 0], ["Cu", "2i", 0.216, 0.2894, 0.6082], ["Cu", "2i", 0.4042, 0.0942, 0.193], ["Au", "2i", 0.1939, 0.8023, 0.6128], ["Au", "2i", 0.3713, 0.6085, 0.2036], ["Ga", "1c", 0, 0.5, 0]], "relaxed_in": "r²SCAN", "starting_structure": "a calculated one from the Alexandria database"}, "ground_state": {"method": "r²SCAN", "program": "dft", "energy_above_hull_meV_per_atom": 21, "magnetic_order": "none"}, "notes_on_the_results": {"notes": ["By Löwdin's projections in the DFT code, Au1's d orbitals hold 9.72 electrons, and dxy + dx²−y² − (dxz + dyz)/2 − dz² is +0.01, with z along the axis of Vzz; Au2's d orbitals hold 9.71 electrons, and dxy + dx²−y² − (dxz + dyz)/2 − dz² is +0.01, with z along the axis of Vzz. These counts move charge from anions to cations, so they compare only between sites with like neighbours, and to about 0.03 electron. A positive imbalance makes Vzz more positive, but uneven p orbitals, which aren't counted, often outweigh it.", "The gradient at Au1 and Au2 is less sure than the known error says. Those of linear gold(I) were 11 to 38% too small, and those of square-planar gold(III) up to 1.9 mm/s off, most of all where the measured one is near zero.", "At Cu1, Cu2, Cu3 and Ga, a coarser mesh of k-points may change the gradient by up to a quarter, or by 0.04 × 10²¹ V/m² where it is small.", "Where the asymmetry is near 1, Vzz's sign and axis say little."]}, "run_times": {"this_property": ["r²SCAN single point with electric field gradients (10 atoms, 2,772 k-points): 79 s on 16 vCPUs (Intel Xeon).", "r²SCAN single point with electric field gradients on a coarser k-mesh as a check (10 atoms, 1,350 k-points): 83 s on 16 vCPUs (Intel Xeon).", "r²SCAN single point (10 atoms, 648 k-points): 48 s on 16 vCPUs (AMD EPYC).", "Together these used 56 vCPU-minutes."]}}